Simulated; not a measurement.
{"formula": "LaPd2Bi2", "space_group": "P4/nmm", "property": "Bader charges", "method": {"name": "r²SCAN+rVV10, with Bader's analysis of the density", "program": "our DFT code", "known_error": "In our tests on over 100 crystals, our DFT code's and VASP's mean charges of an element differed by 0.01 e in the median, and by about 0.3 e at most, in perchlorates, where our DFT code's match a calculation with all the electrons."}, "notes": ["Sites are numbered by element in the order of the structure's list, and are given only where an element's atoms differ by 0.05 e or more.", "A Bader charge is not an oxidation state: in a salt it's usually smaller, and in an alloy it also counts how the atoms share the space.", "Our own script averages the atoms' charges, and gives any maximum of the density on a bond between two like atoms of a non-metal or metalloid to those atoms.", "Electrons between the atoms, as in an electride, count as an atom's unless the density has a maximum there.", "The values leave out spin–orbit coupling."], "values": {"mean_charges_e": {"La": 1.58, "Pd": -0.71, "Bi": -0.08}, "charges_of_unlike_sites_e": {"Pd1": -0.67, "Pd2": -0.76, "Bi1": -0.01, "Bi2": -0.15}, "mean_basin_volumes_Å3": {"La": 24.8, "Pd": 22.1, "Bi": 26.8}}, "structure": {"origin_choice": 2, "cell": {"a": 4.786, "c": 10.7}, "sites": [["La", "2c", 0.25, 0.25, 0.232], ["Pd", "2a", 0.75, 0.25, 0], ["Pd", "2c", 0.25, 0.25, 0.627], ["Bi", "2b", 0.75, 0.25, 0.5], ["Bi", "2c", 0.25, 0.25, 0.8737]], "relaxed_in": "r²SCAN+rVV10", "starting_structure": "a calculated one from the Open Quantum Materials Database"}, "ground_state": {"method": "r²SCAN+rVV10", "program": "our DFT code", "energy_above_hull_meV_per_atom": 64, "magnetic_order": "none"}, "run_times": {"this_property": ["Our DFT code, r²SCAN+rVV10 single point with Bader charges (10 atoms, 384 k-points): 43 s on 4 vCPUs (Intel Xeon)."]}}